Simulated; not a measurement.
{"formula": "La2Cu4GaSi3", "space_group": "P-4m2", "property": "orbital make-up of the electronic states", "method": {"name": "r²SCAN, with Löwdin's projections of the states", "program": "our DFT code", "known_error": "In our tests on 61 crystals, our DFT code and VASP agreed within 0.05 eV on a centre and 1 point on a share nine times in ten, but another choice of orbitals often changes a share by 10 to 60% of itself, and typically moves a centre by 0.1 eV, or by 0.3 for an early metal's d and 0.7 for a metal's p."}, "notes": ["Our DFT code projects the states on free atoms' orbitals, made orthogonal by Löwdin's method, and our own script averages over energy, so counts and shares are approximate.", "A shell's centre is the mean energy of the middle 80% of its filled states, over all its element's atoms, and its marks are the means around their 10% and 90% points. Its count includes its share of the bonds, so a formally empty shell has one too.", "Energies are from the Fermi level, and states are counted down to −12 eV, or −17 for La 5d, Ga 4s, Ga 4p and Si 3p. A shell may have gaps between its marks, so its centre is a mean and needn't be a level. Weight in a distant band can pull a mark far out, and the centre too.", "Densities of states are of both spins, and are converged to about 5%, except beside narrow peaks and in dips. Those at the Fermi level are averaged over about 0.1 eV, so beside a steep edge they take in its tail.", "The rest of the states lies in shells that aren't named, such as most elements' outer s, or in no orbital, as between the atoms. Most metals' empty p shells aren't projected on, so their neighbours' counts and shares take in part of that weight.", "The d shell of La is wide enough to take in part of the neighbours' states, so its weight in the filled states and at the Fermi level can be too high.", "The f shell of La is empty in the free atom, so its count is mixed in from other states, and its weight in the filled states and at the Fermi level depends much on the projection."], "values": {"filled_shells": {"La 5d": {"electrons_per_atom": 2.4, "centre_eV": -2.66, "lower_mark_eV": -7.6, "upper_mark_eV": -0.4}, "La 4f": {"electrons_per_atom": 0.2, "centre_eV": -1.97, "lower_mark_eV": -5.2, "upper_mark_eV": -0.2}, "Cu 3d": {"electrons_per_atom": 9.7, "centre_eV": -3.56, "lower_mark_eV": -4.4, "upper_mark_eV": -2.5}, "Ga 4s": {"electrons_per_atom": 1.2, "centre_eV": -6.5, "lower_mark_eV": -9.8, "upper_mark_eV": -1.9}, "Ga 4p": {"electrons_per_atom": 2.4, "centre_eV": -3.37, "lower_mark_eV": -9.5, "upper_mark_eV": -0.6}, "Si 3p": {"electrons_per_atom": 3.2, "centre_eV": -2.97, "lower_mark_eV": -6.3, "upper_mark_eV": -0.7}}, "states_at_the_fermi_level_per_eV_per_atom": 0.35, "mean_states_per_eV_per_atom_in_ranges_from_the_fermi_level": {"−1.5 to 0 eV": 0.53, "−0.3 to 0 eV": 0.38, "0 to 0.3 eV": 0.35, "0 to 1.5 eV": 0.26}, "shares_at_the_fermi_level_percent": {"Si 3p": 31, "La 5d": 30, "Cu 3d": 15, "Ga 4p": 9, "La 4f": 5, "Ga 4s": 2, "the rest": 10}, "states_at_the_fermi_level_per_eV_per_atom_of_its_element": {"La 5d": 0.53, "La 4f": 0.08, "Cu 3d": 0.13, "Ga 4s": 0.061, "Ga 4p": 0.32, "Si 3p": 0.36}}, "structure": {"cell": {"a": 4.159, "c": 9.995}, "sites": [["La", "2g", 0, 0.5, 0.2447], ["Cu", "1a", 0, 0, 0], ["Cu", "1b", 0.5, 0.5, 0], ["Cu", "2g", 0, 0.5, 0.6316], ["Ga", "1c", 0.5, 0.5, 0.5], ["Si", "1d", 0, 0, 0.5], ["Si", "2g", 0, 0.5, 0.8738]], "relaxed_in": "r²SCAN", "starting_structure": "a calculated one from the Alexandria database"}, "ground_state": {"method": "r²SCAN", "program": "our DFT code", "energy_above_hull_meV_per_atom": 26, "magnetic_order": "none"}, "notes_on_the_results": {"notes": ["Within 1.5 eV of the Fermi level the density of states, per eV and atom and averaged over about 0.1 eV, is highest (0.65) at −1.25 eV. Within 1.5 eV of the Fermi level it is lowest (0.096) at +1.10 eV."]}, "run_times": {"this_property": ["Our DFT code, r²SCAN single point with density of states (10 atoms, 324 k-points, 1,792-point k-mesh for the density of states): 33 s on 16 vCPUs (AMD EPYC)."]}}